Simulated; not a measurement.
{"material": "amorphous Ta₇₃Ti₂₇ oxide", "nominal_atomic_percent": {"O": 70.28, "Ta": 21.69, "Ti": 8.02}, "how_its_cells_were_made": "The learned potential PET-MAD-S 1.6 cooled 6 melts of about 101 atoms (starting temperature 4000 to 4400 K) at 88 to 96 K/ps, with its pressure corrected to DFT's, to 45% of their starting temperature, and then to 300 K in a few ps. VASP, in r²SCAN+rVV10 without spin, then relaxed each glass's atoms and volume at 0 K. Springs kept the hot anions from pairing. So fast a quench leaves more disorder than a real glass has, and the composition may really crystallise or unmix.", "cell": "Number 6 of 6. One cell's values scatter about the glass's.", "atoms_in_the_cell": {"O": 71, "Ta": 22, "Ti": 8}, "structure": {"method": "A learned potential's quench, last relaxed in r²SCAN+rVV10 by our DFT code.", "cubic_cell_side_angstrom": 10.988, "positions_angstrom": {"O": [[7.49, 8.55, 8.43], [1.75, 10.02, 7.71], [3.12, 10.25, 1.6], [0.98, 0.93, 6.25], [0.52, 9.54, 0.87], [9.26, 6.29, 8.07], [8.84, 4.33, 10.77], [10.46, 0.08, 8.1], [0.4, 7.95, 8.6], [4.71, 1.39, 10.28], [9.5, 9.37, 10.0], [1.26, 5.87, 4.35], [4.55, 4.57, 6.34], [3.96, 6.71, 5.21], [8.65, 4.63, 4.69], [5.33, 9.16, 1.02], [8.17, 10.21, 4.75], [9.27, 9.95, 2.08], [1.61, 0.47, 10.24], [6.41, 4.66, 9.78], [0.45, 2.5, 8.49], [9.15, 1.77, 9.84], [4.62, 1.63, 6.09], [7.3, 10.88, 10.45], [10.92, 7.04, 0.16], [6.18, 2.68, 7.63], [4.6, 9.15, 3.84], [6.33, 7.92, 5.86], [5.14, 9.78, 9.28], [2.83, 6.82, 9.35], [8.21, 1.24, 2.88], [5.49, 7.02, 10.64], [3.8, 8.5, 7.4], [7.76, 0.61, 7.63], [8.14, 7.8, 0.64], [7.4, 3.38, 2.31], [5.36, 6.65, 7.92], [10.04, 1.75, 4.53], [6.76, 5.68, 1.55], [4.05, 3.93, 8.94], [6.97, 8.36, 3.12], [4.74, 6.92, 2.3], [10.02, 6.74, 5.5], [5.99, 0.34, 4.34], [2.62, 2.54, 0.92], [2.09, 6.1, 6.87], [5.1, 2.94, 3.44], [7.28, 5.2, 6.75], [3.07, 1.69, 8.21], [3.47, 5.06, 0.03], [10.91, 9.98, 4.56], [7.38, 2.32, 5.09], [6.16, 5.41, 4.16], [0.62, 4.97, 9.7], [2.4, 3.43, 6.14], [1.32, 4.91, 1.44], [5.72, 0.75, 1.6], [3.47, 4.86, 3.5], [9.62, 9.05, 6.87], [10.16, 3.64, 2.56], [8.98, 3.77, 8.04], [5.91, 10.21, 6.52], [1.13, 8.36, 6.0], [2.53, 7.52, 0.95], [0.6, 1.07, 2.14], [2.0, 8.32, 3.46], [5.33, 3.59, 0.92], [0.06, 2.81, 0.23], [1.43, 2.94, 3.81], [10.79, 4.03, 6.12], [10.36, 7.6, 2.73]], "Ta": [[0.43, 7.49, 4.29], [1.44, 0.88, 8.46], [3.47, 8.51, 2.36], [10.38, 3.57, 9.68], [0.24, 10.07, 6.46], [5.7, 8.79, 7.76], [0.91, 3.06, 1.95], [5.61, 6.11, 5.83], [9.45, 8.1, 8.46], [8.78, 0.18, 9.14], [5.12, 4.69, 2.77], [9.94, 8.44, 1.01], [9.36, 5.22, 6.35], [5.55, 10.76, 10.91], [6.44, 7.63, 1.47], [8.8, 3.06, 3.69], [3.95, 3.07, 10.74], [1.62, 6.12, 0.06], [6.45, 1.17, 6.22], [2.1, 7.75, 7.7], [9.42, 10.92, 3.65], [4.61, 5.91, 9.55]], "Ti": [[3.98, 2.94, 7.14], [2.79, 5.24, 5.31], [6.24, 9.37, 4.53], [0.8, 2.62, 5.45], [1.52, 10.97, 1.03], [6.28, 1.59, 3.03], [7.21, 4.05, 8.19], [7.28, 4.25, 0.59]]}}, "density": {"method": "The volume that VASP's r²SCAN+rVV10 gave after the learned potential's quench.", "known_error": "It was 4% from the measured density (root mean square) in 45 oxide glasses and dense films.", "g_per_cm3": 6.88}, "thermal_conductivity": {"method": "Calculated by the harmonic theory of Allen and Feldman, in r²SCAN+rVV10 without spin, by our plane-wave PAW DFT code. That relaxed the cell's atoms again at its volume, to 0.003 eV/Å, and found its force constants by perturbation theory, at 500 eV and Γ. They were interpolated to 4×4×4 wavevectors, with the long-ranged forces of the Born charges. A mode's diffusivity sums its couplings to the others by the heat flux, and we gave that sum's delta function a Gaussian's standard deviation of 1.1 meV, which is four spacings of the lower half of the modes. The modes have Bose–Einstein statistics, and the structure is frozen at every temperature. Anharmonicity, the long free paths of sound waves, any electrons' heat and a film's interfaces are left out.", "known_error": "It usually reads low, and it failed its check on films. For about 55 bulk oxide glasses at room temperature, it gave a median 0.8 of the measured value, and 0.65 to 1.1 for eight in ten. About a quarter of those were measured as diffusivities, which we multiplied by our own heat capacities. For 19 oxide and nitride films the median was 0.8 too, but that range was 0.5 to 1.6, and it predicted the changes between one laboratory's films no better than assuming none. In–Zn and In–Ga–Zn oxides read 0.45 to 0.75, and no oxide of Hf or Zr could be checked. Other temperatures are nearly unchecked, and the cold values can be much lower still, as Si₃N₄'s was at 100 K.", "at_300_k_w_per_m_k": 0.807, "along_x_y_and_z_at_300_k_w_per_m_k": [0.792, 0.819, 0.81], "by_temperature_w_per_m_k": {"100 K": 0.402, "150 K": 0.554, "200 K": 0.664, "250 K": 0.746, "300 K": 0.807, "400 K": 0.888, "500 K": 0.936, "600 K": 0.966}}, "dielectric_response": {"method": "Perturbation theory in r²SCAN+rVV10 by our DFT code, on a shifted 2×2×2 mesh, with the ions' part from the harmonic modes at Γ. One soft mode can dominate that part in a cell.", "known_error": "These weren't themselves checked against measurements. In 356 oxide cells both constants were a median 2% above those of a method in VASP, whose static constant erred by about 25% against measured oxides. That one was 1.6 to 1.8 times too high for five of nine films with much La or Zr, and only 0.4 to 0.6 of the four highest measured constants, those of Nb₂O₅, SrTa₂O₆, LaLuO₃ and a bismuth borate.", "electronic_dielectric_constant": 4.72, "static_dielectric_constant": 26.4, "mean_born_charges_e": {"O": -2.64, "Ta": 6.63, "Ti": 5.22}}, "run_times": ["r²SCAN+rVV10 relaxation, perturbation theory with a field and Allen–Feldman sums in our DFT code (101 atoms): 654 s on 16 vCPUs (AMD EPYC)."]}